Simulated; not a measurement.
{"formula": "Eu3IrO7", "space_group": "Cmcm", "property": "Bader charges", "method": {"name": "r²SCAN, with Bader's analysis of the density", "program": "our DFT code", "known_error": "In our tests on over 100 crystals, our DFT code's and VASP's mean charges of an element differed by 0.01 e in the median, and by about 0.3 e at most, in perchlorates, where our DFT code's match a calculation with all the electrons."}, "notes": ["Sites are numbered by element in the order of the structure's list, and are given only where an element's atoms differ by 0.05 e or more.", "A Bader charge is not an oxidation state: in a salt it's usually smaller, and in an alloy it also counts how the atoms share the space.", "Our own script averages the atoms' charges, and gives any maximum of the density on a bond between two like atoms of a non-metal or metalloid to those atoms.", "Electrons between the atoms, as in an electride, count as an atom's unless the density has a maximum there.", "The values leave out spin–orbit coupling.", "The remaining notes are on the crystal's structure and ground state.", "r²SCAN can make the volume of a compound of divalent Eu 5% too small. It also binds trivalent Eu too weakly, by about 0.6 eV for each Eu atom beyond its usual error, in our test against measurement.", "The magnetic orders were compared without spin–orbit coupling, which is strong on Ir, and can change which is lowest.", "r²SCAN can give a metal moments that are too large, or that the real one lacks, and can choose the wrong order."], "caution": "The crystal's structure or ground state is in some doubt; see the notes after the results.", "structure": {"cell": {"a": 10.791, "b": 7.303, "c": 7.442}, "sites": [["Eu", "4a", 0, 0, 0], ["Eu", "8g", 0.2259, 0.3013, 0.25], ["Ir", "4b", 0, 0.5, 0], ["O", "4c", 0, 0.4064, 0.25], ["O", "8g", 0.1316, 0.0276, 0.25], ["O", "16h", 0.1263, 0.3146, 0.5414]], "relaxed_in": "r²SCAN", "starting_structure": "a calculated one from the Materials Project"}, "values": {"mean_charges_e": {"Eu": 2.05, "Ir": 2.09, "O": -1.17}, "charges_of_unlike_sites_e": {"O1": -1.05, "O2": -1.3, "O3": -1.14}, "mean_basin_volumes_Å3": {"Eu": 15.1, "Ir": 11.2, "O": 12.9}}, "ground_state": {"method": "r²SCAN", "program": "our DFT code", "energy_above_hull_meV_per_atom": 0, "magnetic_order": "ferrimagnetic"}, "notes_on_the_results": {"notes": ["The remaining notes are on the crystal's structure and ground state.", "Its Eu has a moment of about 6 μB, which marks it as trivalent, or nearly so. The real trivalent ion has no moment in its ground state, since its orbital moment, which is left out here, cancels its spin. r²SCAN also puts its one empty majority-spin 4f level at or just above the Fermi level, which closes any real gap or makes it far too narrow.", "r²SCAN puts europium's filled 4f states too high, which often closes a gap, and then makes its magnetic order unreliable. In that functional the crystal's electrons nearly fill whole bands, so the real one may well be a semiconductor."]}, "run_times": {"this_property": ["Our DFT code, r²SCAN single point with Bader charges (22 atoms, 300 k-points, spin-polarised): 2.5 min on 16 vCPUs (AMD EPYC)."]}}